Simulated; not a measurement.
{"formula": "Fe3ZnGe", "space_group": "R-3m", "property": "band gap", "method": {"name": "HSE06, without phonons or spin–orbit coupling", "program": "dft", "known_error": "In our tests HSE06 closed several narrow gaps, of up to 0.3 eV, and an optical one of 0.75 eV. A zero can also be false where the real crystal has a lower symmetry."}, "notes": ["The remaining notes are on the crystal's structure and ground state.", "r²SCAN puts the magnetic metals Cr, Fe and Co too low in energy beside many of their compounds, so one that has been made can seem unstable, most of all where that element is among its competing phases.", "r²SCAN can give a metal moments that are too large, or that the real one lacks, and can choose the wrong order."], "values": {"band_gap_eV": 0.0}, "structure": {"cell": {"a": 5.074, "c": 18.356}, "sites": [["Fe", "18h", 0.167, 0.833, 0.2229], ["Zn", "6c", 0, 0, 0.1026], ["Ge", "6c", 0, 0, 0.3322]], "relaxed_in": "r²SCAN", "starting_structure": "a calculated one from the Alexandria database"}, "ground_state": {"method": "r²SCAN", "program": "dft", "energy_above_hull_meV_per_atom": 144, "band_gap_eV": 0.0, "magnetic_order": "antiferromagnetic"}, "run_times": {"this_property": ["HSE06 single point with band energies (20 atoms, 64 k-points, bands at 8 k-points, spin-polarised): 66 s on 32 vCPUs (AMD EPYC).", "HSE06 single point (20 atoms, 64 k-points, spin-polarised): 46 s on 16 vCPUs (AMD EPYC).", "Together these used 47 vCPU-minutes."]}}